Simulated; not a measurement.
{"series": "Knocking atoms off Si₀.₅Ge₀.₅(100)-(2×1), with one H on each dimer atom, then modified (added HF: 2 in the cell, or 1.6 per nm²), along the normal", "what_changes": "the kicked atoms", "about": "These values are gathered from the members' own records, and the series may have further members that aren't given here. A pair of members is compared in the methods that have both. The methods disagree on it if two put it in opposite orders, each by more than any stated margin, and it's otherwise too close to tell if one is within that margin. Signs are counted likewise. A percentage is null where the mean size is within the margin. Agreement between methods doesn't show that they're right.", "quantities": [{"quantity": "the least kick that takes it off, in eV", "methods_and_checks": ["Molecular dynamics in r²SCAN in VASP, on few k-points, with each threshold found to within 3%. Where surfaces are compared, each has one site, chosen for its few bonds to the host, and beside a foreign atom if any is. It needn't be the easiest site. A group's atoms all get the same velocity, and the threshold for a recoil of just one of them could be quite different. A sample was searched again in other functionals. Three thresholds in r²SCAN were checked against electron-beam damage. A threshold's largest part is the energy to free an atom, which was checked by 24 elements' cohesive energies, without zero-point or spin–orbit terms. In r²SCAN those are a mean of 0.36 eV (6%) off, and the differences between elements 0.51 eV (25%), of which 94% have the right sign. The three thresholds meet the marks that were set beforehand, and those differences miss theirs, of 20%. Neither check has a surface of this sort, so it's unchecked."], "members": [{"member": "F from atom 76, with 1 bond to Si", "r²SCAN": 7.74}, {"member": "GeH₂ from atom 80, with 2 bonds to Ge and Si", "r²SCAN": 5.35}, {"member": "H from atom 70, with 1 bond to Ge", "r²SCAN": 3.24}, {"member": "SiF₂ from atom 66, with 2 bonds to Ge and Si", "r²SCAN": 4.78}]}, {"quantity": "the frozen removal energy, in eV", "methods_and_checks": ["In VASP, on few k-points. The energy to take the kicked atoms far away with every atom frozen, theirs and the slab's, as single points on the r²SCAN structure. The slab and the free atoms are each neutral, and each the lowest that a few starting spins led to. The other methods start from r²SCAN's electronic states, and only rVV10 has long-range dispersion. Nothing relaxes, so it's more than a desorption energy. It can't be measured."], "members": [{"member": "F from atom 76, with 1 bond to Si", "r²SCAN": 6.28, "r²SCAN+rVV10": 6.33, "PBEsol": 6.61, "RPBE": 5.98, "HSE06": 6.16}, {"member": "GeH₂ from atom 80, with 2 bonds to Ge and Si", "r²SCAN": 4.33, "r²SCAN+rVV10": 4.54, "PBEsol": 4.35, "RPBE": 3.49, "HSE06": 4.31}, {"member": "H from atom 70, with 1 bond to Ge", "r²SCAN": 3.17, "r²SCAN+rVV10": 3.19, "PBEsol": 3.16, "RPBE": 2.96, "HSE06": 3.15}, {"member": "SiF₂ from atom 66, with 2 bonds to Ge and Si", "r²SCAN": 3.48, "r²SCAN+rVV10": 3.71, "PBEsol": 3.31, "RPBE": 2.6, "HSE06": 3.41}], "agreement": {"margin": 0.1, "all methods": {"on_each_member's_sign": {"agree": 4, "disagree": 0}, "on_each_pair's_order": {"agree": 5, "disagree": 1}}, "r²SCAN+rVV10 against r²SCAN": {"on_each_member's_sign": {"agree": 4, "disagree": 0}, "on_each_pair's_order": {"agree": 6, "disagree": 0}, "mean_difference": 0.127, "mean_absolute_difference_as_percent_of_the_mean_size": 3.0, "mean_absolute_difference_in_changes_between_members_as_percent_of_their_mean_size": 7.8}, "PBEsol against r²SCAN": {"on_each_member's_sign": {"agree": 4, "disagree": 0}, "on_each_pair's_order": {"agree": 6, "disagree": 0}, "mean_difference": 0.0425, "mean_absolute_difference_as_percent_of_the_mean_size": 3.1, "mean_absolute_difference_in_changes_between_members_as_percent_of_their_mean_size": 15.0}, "RPBE against r²SCAN": {"on_each_member's_sign": {"agree": 4, "disagree": 0}, "on_each_pair's_order": {"agree": 5, "disagree": 1}, "mean_difference": -0.557, "mean_absolute_difference_as_percent_of_the_mean_size": 12.9, "mean_absolute_difference_in_changes_between_members_as_percent_of_their_mean_size": 25.0}, "HSE06 against r²SCAN": {"on_each_member's_sign": {"agree": 4, "disagree": 0}, "on_each_pair's_order": {"agree": 6, "disagree": 0}, "mean_difference": -0.0575, "mean_absolute_difference_as_percent_of_the_mean_size": 1.3, "mean_absolute_difference_in_changes_between_members_as_percent_of_their_mean_size": 3.4}}}]}